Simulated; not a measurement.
{"formula": "Ba2Zn2O2TeSe", "space_group": "P3m1", "property": "surface energy and band edges", "of": {"face": "(1 0 -1 0)", "terminations": ["half a plane of Zn2O2, with BaTe at 1.23 Å beneath it as cut", "half a plane of Zn2O2, with BaSe at 1.23 Å beneath it as cut"]}, "method": {"name": "r²SCAN on a slab, with HSE06 for the band edges that are marked so", "program": "dft", "known_error": "In our tests on ten faces, ionisation energies were on average 0.4 eV off in HSE06 and 0.8 in r²SCAN, and up to 1.1 and 1.7 too low (MgO), and seven faces' affinities 0.3 and 0.4 eV off on average, and up to 0.9 and 1.2; the surface energy is untested."}, "notes": ["The cut leaves half of one plane on each side, and a face that ends in a whole plane can have very different values.", "The slab's two sides differ, so its energy and stress are their means, and any pair of numbers is in the order of the terminations.", "The slab is bare and stoichiometric. A learned potential (PET-OMat) chose its cut and starting positions, from which r²SCAN relaxed it, with its middle held. A reconstruction may have been missed.", "The remaining notes are on the crystal's structure and ground state.", "The gap of an oxide of Zn, Cd, In or tetravalent Sn in r²SCAN is often half the real one.", "With spin–orbit coupling a gap in r²SCAN is usually too narrow, so it needn't be nearer the real one than the gap without."], "caution": "Some of these results are doubtful; see the notes after them.", "values": {"mean_surface_energy_J_per_m2": 0.4, "ionisation_energy_eV": [4.3, 4.21], "electron_affinity_eV": [2.83, 2.73], "ionisation_energy_hse06_eV": [4.56, 4.47], "electron_affinity_hse06_eV": [2.62, 2.53], "mean_tensile_surface_stress_averaged_over_directions_N_per_m": 0.1, "outer_atoms_move_out_from_slab_middle_A": [{"Zn": -0.59, "O": -0.43}, {"Zn": -0.93, "O": -0.52}]}, "structure": {"cell": {"a": 4.248, "c": 12.517}, "sites": [["Ba", "1a", 0, 0, 0], ["Ba", "1b", "1/3", "2/3", 0.4819], ["Zn", "1c", "2/3", "1/3", 0.2711], ["Zn", "1c", "2/3", "1/3", 0.7892], ["O", "1c", "2/3", "1/3", 0.4217], ["O", "1c", "2/3", "1/3", 0.9403], ["Te", "1a", 0, 0, 0.7044], ["Se", "1b", "1/3", "2/3", 0.2038]], "relaxed_in": "r²SCAN", "starting_structure": "a calculated one from the Open Quantum Materials Database", "slab": {"atoms": 40, "thickness_A": 18.4, "surface_cell": {"a": 4.25, "b": 12.52, "gamma": 90.0}}}, "ground_state": {"method": "r²SCAN", "program": "dft", "energy_above_hull_meV_per_atom": 43, "magnetic_order": "none"}, "notes_on_the_results": {"notes": ["The surface stress isn't converged with thickness: a thinner slab gives -0.2 N/m.", "The cut breaks 3.8 Ba–O (2.56 to 2.57 Å), 1.9 Ba–Se (3.54 Å), 1.9 Ba–Te (3.71 Å), 1.9 Zn–Se (2.59 Å) and 1.9 Zn–Te (2.67 Å) bonds per nm², for the two new faces together.", "The values leave out spin–orbit coupling, which takes the crystal's gap from 1.48 to 1.22 eV, and can move both band edges."]}, "run_times": {"this_property": ["The learned potential PET-OMat, first guess at the structure, which DFT may not use (8 atoms): 9 s on 4 vCPUs (Intel Xeon).", "The learned potential PET-OMat, screening and relaxations of candidate slabs, 4 runs (at most 128 atoms): from 28 s (1 face) to 2.6 min (12 faces) on 16 vCPUs (AMD EPYC), summing to 4.7 min.", "r²SCAN relaxation in a fixed cell, 4 runs (cell with vacuum): from 25 s (24 atoms, 8 k-points, 6 steps) to 61 s (64 atoms, 6 k-points, 5 steps) on 16 vCPUs (Intel Xeon), summing to 3.0 min.", "r²SCAN single point, 10 runs: from 20 s (40 atoms, 6 k-points, cell with vacuum) to 3.9 min (40 atoms, 65 k-points, cell with vacuum) on 16 vCPUs (Intel Xeon), summing to 12 min.", "r²SCAN single point, 7 runs: from 11 s (8 atoms, 70 k-points) to 46 s (24 atoms, 10 k-points, cell with vacuum) on 4 vCPUs, summing to 2.7 min.", "r²SCAN single point with band energies, 2 runs (cell with vacuum): 1.8 min (40 atoms, 10 k-points, bands at 21 k-points) and 2.2 min (64 atoms, 6 k-points, bands at 17 k-points) on 16 vCPUs (Intel Xeon).", "r²SCAN single point with band energies, 2 runs (8 atoms, bands at 1 k-point): 7 s (50 k-points) and 11 s (144 k-points) on 4 vCPUs (Intel Xeon).", "HSE06 single point, 3 runs: from 19 s (24 atoms, 3 k-points, cell with vacuum) to 34 s (40 atoms, 2 k-points, cell with vacuum) on 16 vCPUs, summing to 74 s.", "Together these used 6.9 vCPU-hours.", "These runs were for 4 cuts of its faces together."]}}